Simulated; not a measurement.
{"material": "Pm-3m PaIr₃(100) on Fm-3m ScSb(100)", "family": "joints between two conductors", "design": {"substrate": "ScSb", "film": "PaIr3", "fit": 1}, "method": "One abrupt interface between two stoichiometric slabs in vacuum, at 0 K, with the film strained to the substrate. Indices are on the axes of each space group's standard setting. Each crystal was relaxed beforehand in r²SCAN+rVV10 in VASP. The learned potential PET-MAD ranked its faces and endings, and with D3 chose the arrangement, and but for magnetic metals and some other magnets set the film's thinning and inner displacements and each slab's far face, which DFT holds as they are. r²SCAN+rVV10 in our DFT code (PAW, 480 eV, dipole correction) relaxed up to 6 Å on each side of the interface, and the same atoms of each slab alone, for up to three pairs of endings. The values are those of the pair with the highest work of separation less the cost of its two cuts, which is the potential's less what the bare slabs gain in DFT.", "check_against_measurements": {"summary": "The works were compared with published values for 30 pairs. The 6 pairs of solid elements, whose values rest on estimated surface energies, were 0.27 J/m² off (root mean square), but the 24 of a metal on a carbide, nitride or boride, mostly measured as liquid drops and then raised by 28% (the median by which the solid metals' calculated surface energies exceed their liquids' measured surface tensions), were 1.3 J/m² too high on average, and their differences hardly beat predicting none (1.15 against 1.26 J/m²). The work functions of 41 faces, nearly all of elements, were 0.31 eV off, and 0.11 eV too low on average. Works between other compounds, and the distance, are unchecked. About a fifth of the library was added after this comparison: most of its magnets, ordered alloys and semimetals, every crystal of over 24 atoms, and those with Pr, Nd or a noble gas.", "properties": {"work of separation": {"bar": "missed, with an error in a change of 1.18 J/m², against a bar of 0.45 and 1.44 for predicting no change", "least_change_taken_as_resolved": "1.45 J/m²"}, "contact potential": {"bar": "missed, with an error in a change of 0.41 eV, against a bar of 0.30 and 0.82 for predicting no change", "least_change_taken_as_resolved": "0.45 eV"}}}, "warnings": ["Nothing tests how far the two crystals would react in time, or whether this interface could be grown. Other faces, endings or oxygen contents can give very different values."], "substrate": {"formula": "ScSb", "space_group": "Fm-3m", "lattice_lengths_A": [5.872, 5.872, 5.872], "face": "(100)", "cells_in_the_ending": 1, "outer_planes_before_relaxing": "ScSb, ScSb at 2.9 Å", "on_the_relaxed_bare_face": "each element's outermost atom lies at a depth of 0.0 Å for Sb and 0.3 Å for Sc", "bare_work_function_eV": 4.32}, "film": {"formula": "PaIr3", "space_group": "Pm-3m", "lattice_lengths_A": [4.049, 4.049, 4.049], "face": "(100)", "cells_in_the_ending": 1, "outer_planes_before_relaxing": "Ir₂, PaIr at 2.0 Å", "on_the_relaxed_bare_face": "each element's outermost atom lies at a depth of 0.0 Å for Ir and 1.7 Å for Pa", "note": "The lattice lengths are the unstrained crystal's, and the bare levels the strained film's.", "bare_work_function_eV": 5.18}, "fit": "1 cell of PaIr₃(100) on 1 of ScSb(100), with [001] along [011], in 17.2 Å² and 20 atoms; the film is strained by +2.5% and +2.5% in the plane and −2.2% along its normal", "values": {"work_of_separation_J_per_m2": 4.31, "shortest_distance_across_A": 2.75, "contact_potential_eV": 0.86}, "standard_errors": {}, "definitions": {"work_of_separation_J_per_m2": "The energy to part the interface into two relaxed slabs, with the film still strained.", "shortest_distance_across_A": "The shortest distance between an atom of the substrate and one of the film.", "contact_potential_eV": "The film's work function less the substrate's, on the bare faces that join."}, "search": ["the learned potential PET-MAD, with D3's dispersion, relaxed 30 placings of 3 pairs of endings, and has a work of separation of 4.29 J/m² for this one", "ScSb ends, before relaxing and in one cell of its face, in ScSb, ScSb at 2.9 Å", "PaIr₃ ends, before relaxing and in one cell of its face, in Ir₂, PaIr at 2.0 Å"], "other_endings": ["in the same DFT with PaIr₃ ending in Ir, PaIr at 2.0 Å (the cut goes through a plane of Ir₂, and leaves it partly filled, with Ir), which ranks 1.35 J/m² behind: contact potential +0.05 eV and work of separation 3.05 J/m², with a bare work function of 4.37 eV for PaIr₃ and Ir–Sb nearest across (its joined cell's furthest atom, of Ir, moved 0.12 Å)"], "bonding": "shortest distance across 2.75 Å (Ir–Sb, the film's atom first); contacts within 1.17 times their covalent radii and 0.7 Å of both atoms' shortest: Ir–Sb 23.2 per nm² at 2.75 Å, Ir–Sc 23.2 per nm² at 2.83 Å", "structure": {"cell_A": [[4.152, 0.0, 0.0], [0.0, 4.152, 0.0], [0.0, 0.0, 34.56]], "symbols": "Sc Sb Sc Sb Sc Sb Sc Sb Pa Ir Ir Ir Pa Ir Ir Ir Pa Ir Ir Ir", "substrate_atoms": 8, "positions_from_the_learned_potential_A": [[2.07, 2.08, 7.19], [4.15, 0.01, 6.9], [0.0, 0.0, 9.93], [2.08, 2.08, 10.02], [2.08, 2.08, 12.88], [0.0, 0.01, 12.9], [0.02, 0.0, 15.78], [2.09, 2.08, 15.87], [0.02, 0.01, 27.66], [2.09, 2.08, 27.54], [2.09, 0.01, 25.66], [0.02, 2.09, 25.66], [0.01, 0.01, 23.65], [2.09, 2.09, 23.66], [2.09, 0.01, 21.66], [0.02, 2.09, 21.66], [0.01, 0.01, 19.69], [2.09, 2.08, 19.64], [2.09, 0.01, 17.66], [0.01, 2.08, 17.66]], "relaxed_positions_A": [[2.07, 2.08, 7.19], [4.15, 0.01, 6.9], [0.0, 0.0, 9.93], [2.08, 2.08, 10.02], [2.08, 2.08, 12.91], [0.0, 0.01, 12.89], [0.01, 0.01, 15.78], [2.09, 2.08, 15.9], [0.01, 0.0, 27.65], [2.09, 2.08, 27.53], [2.09, 0.01, 25.65], [0.02, 2.08, 25.65], [0.01, 0.01, 23.64], [2.09, 2.09, 23.65], [2.09, 0.01, 21.67], [0.01, 2.08, 21.67], [0.01, 0.01, 19.69], [2.09, 2.08, 19.65], [2.09, 0.01, 17.7], [0.01, 2.08, 17.7]], "largest_force_eV_per_A": 0.025}, "run_times": ["structure search with the learned potential PET-MAD and D3 (20 atoms): 84 s on 16 vCPUs (AMD EPYC).", "r²SCAN+rVV10 relaxation of a slab in our DFT code, 4 runs (12 to 20 atoms): 35 to 110 s each on 16 vCPUs (AMD EPYC, Intel Xeon).", "r²SCAN+rVV10 single point of a slab in our DFT code, 4 runs (12 to 20 atoms): 27 to 71 s each on 16 vCPUs (AMD EPYC).", "r²SCAN+rVV10 relaxation of a slab in our DFT code (8 atoms): 22 s on 16 vCPUs (Intel Xeon).", "r²SCAN+rVV10 single point of a slab in our DFT code (8 atoms): 9 s on 16 vCPUs (AMD EPYC)."]}